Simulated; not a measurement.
{"formula": "La2InAl", "space_group": "Imm2", "property": "relaxed structure and formation energy", "method": {"name": "r²SCAN", "program": "dft", "known_error": "On alloys and other crystals with few anions or none in our tests, it missed measured formation enthalpies by 0.05 eV per atom and volumes by 1.5% on average. Its competing phases and elements may have used any of our builds. Put on one zero, their energies agreed within 0.13 meV per atom in nine of ten, but about one magnetic run in fifty ended in another state."}, "notes": ["A learned potential took the relaxation's first steps, and DFT finished it. No distortion of lower symmetry was looked for, except any that an order of spins or orbitals brings, so the crystal may be unstable against one.", "The hull is built from a list of measured and predicted phases of these elements, in the same method. Most of those were relaxed by a learned potential and then loosely by DFT, which in a few left the potential's cell as it was.", "The states at the Fermi level are averaged over about 0.1 eV.", "A label such as La1 counts that element's sites, in the structure's order.", "The formation energy is relative to double hcp La, tetragonal In and fcc Al."], "values": {"formation_energy_eV_per_atom": -0.531, "energy_above_hull_meV_per_atom": 32, "cohesive_energy_eV_per_atom": 3.99, "band_gap_eV": 0.0, "states_at_fermi_level_per_eV_per_atom": 0.42, "unenhanced_sommerfeld_coefficient_mJ_per_K2_per_mol_of_atoms": 0.99, "density_g_per_cm3": 6.07, "volume_Å3_per_atom": 28.68, "magnetic_order": "none", "dimensions_of_bonding": 3, "is_polar": true, "nearest_neighbours_Å": {"In–Al": 2.79, "La–Al": 3.34, "La–In": 3.35}, "neighbours": {"La1": "4 In at 3.35 Å, 4 La (2 at 3.48 and 2 at 3.66 Å) and 4 Al (2 at 3.51 and 2 at 3.62 Å) [distorted cuboctahedron]", "La2": "4 Al at 3.34 Å, 4 La (2 at 3.48 and 2 at 3.66 Å) and 4 In (2 at 3.49 and 2 at 3.65 Å) [distorted cuboctahedron]", "In": "2 Al at 2.79 Å (98° apart) and 8 La (4 at 3.35, 2 at 3.49 and 2 at 3.65 Å)", "Al": "2 In at 2.79 Å (98° apart) and 8 La (4 at 3.34, 2 at 3.51 and 2 at 3.62 Å)"}, "lowest_mixture_of_other_formulas": [{"formula": "LaAl", "space_group": "Cmcm", "share_of_atoms": 0.5, "formation_energy_eV_per_atom": -0.466, "structure_is_from": "the Materials Project"}, {"formula": "LaIn", "space_group": "I4/mmm", "share_of_atoms": 0.5, "formation_energy_eV_per_atom": -0.66, "structure_is_from": "our own calculations"}], "energy_above_that_mixture_meV_per_atom": 32}, "structure": {"cell": {"a": 4.214, "b": 5.067, "c": 10.743}, "sites": [["La", "2a", 0, 0, 0], ["La", "2b", 0, 0.5, 0.222], ["In", "2a", 0, 0, 0.4451], ["Al", "2b", 0, 0.5, 0.7745]], "relaxed_in": "r²SCAN", "before_relaxation": {"source": "a calculated one from the Alexandria database", "space_group": "Imm2", "cell": {"a": 4.211, "b": 5.082, "c": 10.68}, "sites": [["La", "2a", 0, 0, 0], ["La", "2b", 0, 0.5, 0.2225], ["In", "2a", 0, 0, 0.4468], ["Al", "2b", 0, 0.5, 0.7705]]}}, "notes_on_the_results": {"notes": ["Another structure of this formula, one built by analogy with a form of Pm₂InAl, in space group Fm-3m, lies 32 meV per atom above the crystal.", "No lower state came from starting with parallel spins."]}, "run_times": {"relaxation_and_ground_state": ["The learned potential PET-MAD, first guess at the structure, which DFT may not use (4 atoms): 13 s on 4 vCPUs (AMD EPYC).", "r²SCAN single point, 4 runs (4 atoms): from 11 s (320 k-points, light settings) to 24 s (320 k-points, spin-polarised, light settings) on 4 vCPUs (Intel Xeon), summing to 69 s.", "r²SCAN relaxation (4 atoms, 320 k-points, 6 steps): 26 s on 4 vCPUs (Intel Xeon).", "r²SCAN relaxation (4 atoms, 2,000 k-points, 6 steps): 22 s on 16 vCPUs (Intel Xeon).", "r²SCAN single point with band energies (4 atoms, 432 k-points, bands at 326 k-points): 41 s on 4 vCPUs (Intel Xeon).", "Together these used 16 vCPU-minutes."]}}